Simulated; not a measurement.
{"formula": "Ag4Zn", "space_group": "C2/m", "property": "plasma frequency and Fermi velocity", "method": {"name": "r²SCAN", "program": "The DFT code and BoltzTraP2 26.3.1", "known_error": "In our tests on 28 metals, its plasma frequencies missed the measured ones by 13% in the median and were mostly too high, most of all in the magnets Fe and FeSn, at 1.7 and 2.6 times the measured."}, "notes": ["BoltzTraP2 interpolated the bands from 5201 irreducible k-points. The sums over the Fermi surface are at 300 K, without spin–orbit coupling. The plasma frequency is Drude's, unscreened. All electrons are taken to have one mean free path λ, which isn't calculated. Correlations that make electrons heavier are left out."], "values": {"plasma_frequency_eV": 8.38, "rms_fermi_velocity_1e5_m_per_s": 13.1, "resistivity_times_mean_free_path_1e-16_ohm_m2": 9.41, "lowest_plasma_frequency_eV": 8.17, "highest_plasma_frequency_eV": 8.49, "resistivity_times_mean_free_path_along_best_axis_1e-16_ohm_m2": 8.83, "resistivity_times_mean_free_path_along_worst_axis_1e-16_ohm_m2": 10.2}, "structure": {"cell": {"a": 9.686, "b": 2.918, "c": 7.054, "beta": 123.46}, "sites": [["Ag", "4i", 0.2134, 0, 0.8036], ["Ag", "4i", 0.4093, 0, 0.6147], ["Zn", "2a", 0, 0, 0]], "relaxed_in": "r²SCAN", "starting_structure": "a calculated one from the Alexandria database"}, "ground_state": {"method": "r²SCAN", "program": "dft", "energy_above_hull_meV_per_atom": 10, "magnetic_order": "none"}, "notes_on_the_results": {"notes": ["The plasma frequency is 8.49 eV along a, 8.47 along b and 8.17 normal to the ab plane, with a root mean square of 8.38. On their own k-mesh, these sums have 0.26 states per eV and atom at the Fermi level.", "The resistivity times λ is 8.83 × 10⁻¹⁶ Ω m² along b, 9.26 at 5° from a and 10.2 at 5° from the normal to the ab plane, with a harmonic mean of 9.41."]}, "run_times": {"this_property": ["r²SCAN single point with band energies, 4 runs (5 atoms, 540 k-points): from 21 s to 34 s (both of those: bands at 320 k-points) on 4 vCPUs (Intel Xeon), summing to 1.9 min.", "r²SCAN single point with band energies, 7 runs (5 atoms, 540 k-points): from 6 s (bands at 637 k-points) to 12 s (bands at 1,300 k-points) on 16 vCPUs, summing to 62 s.", "BoltzTraP2, band interpolation and Boltzmann transport, 3 runs (5 atoms, 4 bands): from 6 s (242 irreducible k-points) to 15 s (1,829 irreducible k-points) on 4 vCPUs (AMD EPYC), summing to 30 s.", "BoltzTraP2, band interpolation and Boltzmann transport (5 atoms, 4 bands, 5,201 irreducible k-points): 58 s on 32 vCPUs (AMD EPYC).", "Together these used 57 vCPU-minutes."]}}